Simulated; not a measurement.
{"formula": "SrRhBi2", "space_group": "P4/nmm", "property": "relaxed structure and formation energy", "method": {"name": "r²SCAN+rVV10", "program": "dft"}, "notes": ["A learned potential took the relaxation's first steps, and DFT finished it. No distortion of lower symmetry was looked for, except any that an order of spins or orbitals brings, so the crystal may be unstable against one.", "The values with spin–orbit coupling rest on a further run, with no atom moved and the spins started along c. All the others leave it out. In our tests on four compounds of Pb, formation energies lay 0.12 eV per atom below measured enthalpies on average without the coupling, and 0.03 below with it.", "The hull is built from a list of measured and predicted phases of these elements, in the same method. Most of those were relaxed by a learned potential and then loosely by DFT, which in a few left the potential's cell as it was.", "In our tests the cohesive energies of 22 transition metals missed by 0.4 eV per atom on average, and a compound carries its elements' errors in proportion.", "Without spin–orbit coupling, which lowers free atoms of Tl, Pb, Bi and Po, the cohesive energy is too high.", "The states at the Fermi level are averaged over about 0.1 eV.", "A label such as Bi1 counts that element's sites, in the structure's order.", "The formation energy is relative to fcc Sr (ferromagnetic in r²SCAN+rVV10, unlike the real metal; the moments lower that metal by about 8 meV per Sr atom), fcc Rh and rhombohedral Bi.", "The magnetic orders were compared without spin–orbit coupling, which is strong on Rh, and can change which is lowest."], "caution": "Some of these results are doubtful; see the notes after them.", "structure": {"origin_choice": 2, "cell": {"a": 4.582, "c": 10.523}, "sites": [["Sr", "2c", 0.25, 0.25, 0.2465], ["Rh", "2a", 0.75, 0.25, 0], ["Bi", "2b", 0.75, 0.25, 0.5], ["Bi", "2c", 0.25, 0.25, 0.8627]], "relaxed_in": "r²SCAN+rVV10", "before_relaxation": {"source": "a calculated one from the Alexandria database", "space_group": "P4/nmm", "origin_choice": 2, "cell": {"a": 4.679, "c": 10.472}, "sites": [["Sr", "2c", 0.25, 0.25, 0.2446], ["Rh", "2a", 0.75, 0.25, 0], ["Bi", "2b", 0.75, 0.25, 0.5], ["Bi", "2c", 0.25, 0.25, 0.863]]}}, "values": {"formation_energy_eV_per_atom": -0.581, "energy_above_hull_meV_per_atom": 33, "cohesive_energy_eV_per_atom": 3.8, "band_gap_eV": 0.0, "states_at_fermi_level_per_eV_per_atom": 0.46, "unenhanced_sommerfeld_coefficient_mJ_per_K2_per_mol_of_atoms": 1.08, "density_g_per_cm3": 9.15, "volume_Å3_per_atom": 27.62, "magnetic_order": "ferromagnetic", "kind_of_order_is_decided_in_this_method": false, "net_moment_μB_per_formula_unit": 0.39, "formation_energy_with_spin_orbit_eV_per_atom": -0.558, "band_gap_with_spin_orbit_eV": 0.0, "states_at_fermi_level_with_spin_orbit_per_eV_per_atom": 0.52, "dimensions_of_bonding": 3, "is_polar": false, "nearest_neighbours_Å": {"Rh–Bi": 2.71, "Bi–Bi": 3.24, "Sr–Bi": 3.44}, "neighbours": {"Sr": "8 Bi (4 at 3.44 and 4 at 3.52 Å) and 4 Rh at 3.46 Å [1 more Bi at 4.04 Å]", "Rh": "4 Bi at 2.71 Å, 4 Rh at 3.24 Å and 4 Sr at 3.46 Å", "Bi1": "4 Bi at 3.24 Å and 4 Sr at 3.52 Å", "Bi2": "4 Rh at 2.71 Å and 4 Sr at 3.44 Å [1 more Sr at 4.04 Å]"}, "lowest_mixture_of_other_formulas": [{"formula": "Sr11Bi10", "space_group": "I4/mmm", "share_of_atoms": 0.477, "formation_energy_eV_per_atom": -1.06, "structure_is_from": "the Materials Project"}, {"formula": "RhBi", "space_group": "P6_3/mmc", "share_of_atoms": 0.455, "formation_energy_eV_per_atom": -0.202, "structure_is_from": "the Materials Project"}, {"formula": "RhBi2", "space_group": "P2_1/c", "share_of_atoms": 0.068, "formation_energy_eV_per_atom": -0.232, "structure_is_from": "the Materials Project"}], "energy_above_that_mixture_meV_per_atom": 33}, "notes_on_the_results": {"notes": ["Another structure of this formula, one from Alexandria in space group Immm, lies 3 meV per atom above the crystal, which counts as a tie, and its volume is about 2% smaller.", "The magnetic order is undecided, since the lowest states are too close to rank with confidence. DFT often gives a metal weak moments that the real one lacks, so this one's may not be real."], "on_the_method": {"known_error": "On compounds with a large volume per atom in our tests, it missed measured formation enthalpies by 0.06 eV per atom and volumes by 1.7% on average. Its competing phases and elements may have used any of our builds. Put on one zero, their energies agreed within 0.13 meV per atom in nine of ten, but about one magnetic run in fifty ended in another state."}}, "run_times": {"relaxation_and_ground_state": ["The learned potential PET-MAD, first guess at the structure, which DFT may not use (8 atoms): 11 s on 4 vCPUs (AMD EPYC).", "r²SCAN+rVV10 single point, 5 runs (8 atoms): from 7 s (144 k-points, light settings) to 25 s (256 k-points, spin-polarised, light settings) on 4 vCPUs (AMD EPYC), summing to 83 s.", "r²SCAN+rVV10 single point, 11 runs (spin-polarised): from 5 s (16 atoms, 72 k-points, light settings) to 32 s (32 atoms, 48 k-points, light settings) on 16 vCPUs (AMD EPYC), summing to 2.8 min.", "r²SCAN+rVV10 relaxation, 2 runs (8 atoms, 192 k-points, spin-polarised, 6 steps): 16 s each on 16 vCPUs (AMD EPYC).", "r²SCAN+rVV10 single point (8 atoms, 144 k-points, spin-polarised, light settings): 90 s on 4 vCPUs (AMD EPYC).", "r²SCAN+rVV10 single point with band energies (8 atoms, 512 k-points, bands at 121 k-points, spin-polarised): 22 s on 16 vCPUs (AMD EPYC).", "r²SCAN+rVV10 single point with density of states (8 atoms, 147 k-points, 1,176-point k-mesh for the density of states, spin-polarised): 12 s on 16 vCPUs (AMD EPYC).", "r²SCAN+rVV10+SOC single point with density of states (8 atoms, 147 k-points, 1,176-point k-mesh for the density of states): 37 s on 16 vCPUs (AMD EPYC).", "Together these used 84 vCPU-minutes."]}}